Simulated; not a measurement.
{"reaction": "LaCl3(NH2Me) → LaCl3 + MeNH2", "what": "Loss of NH2Me from trichloro(methylamine)lanthanum as a neutral molecule, in the gas", "ligands": {"NH2Me": "methylamine"}, "about": "Each species is calculated as one uncharged molecule in vacuum, in its lowest form found, whatever its form in a real solid, liquid or vapour. Molecules are chosen to fill series, and some have never been made.", "series": ["Loss of NH2Me from MCl3(NH2Me) as a neutral molecule, in the gas", "Loss of L from LaCl3L as a neutral molecule, in the gas"], "method": {"program": "The DFT code, in Gaussian basis sets, with all electrons and scalar relativity (X2C).", "structures": "Shapes, conformers and spins were searched with the learned potential OrbMol-v2. The lowest few of each spin were then relaxed in PBE0-D3(BJ), which also gave the harmonic vibrations. That used x2c-TZVPPall on C and H, and the energies' basis on other atoms.", "energies": "Single points on those structures, each with a search for lower electronic states, in x2c-TZVPPall (quadruple zeta from K on) with added diffuse functions, and with no counterpoise correction. Open shells are unrestricted, and so is a singlet where that lowers it. Each species has the spin that is lowest in ωB97M-V, which is the main method. ωB97M(2) is a double hybrid.", "CCSD(T)": "On restricted Hartree–Fock orbitals, in x2c-TZVPPall, plus MP2's change on going to x2c-QZVPPall with added diffuse functions. Hf to Hg instead have cc-pwCVTZ-PP and cc-pwCVQZ-PP, with core potentials. The valence is correlated, with any shells just under it, and the rest is frozen. It isn't extrapolated to a complete basis.", "thermal_terms": "An ideal gas at 1 bar, of rigid rotors with PBE0-D3(BJ)'s unscaled harmonic vibrations. The entropy of modes under about 100 cm⁻¹ is damped by Grimme's formula. Only one conformer counts, so entropies and free energies of floppy molecules are rough. All the methods share these terms, and the spin–orbit shift.", "charges_and_bond_orders": "Intrinsic charges and spin populations come from the DFT code's own form of intrinsic atomic orbitals, and bond orders are Wiberg–Mayer indices in similar orbitals.", "spin_orbit_coupling": "Its shift is that of self-consistent two-component PBE0, in a triple-zeta basis with spin–orbit core potentials on heavy atoms. A light degenerate radical has its first-order lowering instead, and a free F, Cl or Br atom has its hydride's shift plus that lowering (an atom's from the DFT code's built-in PBE atom)."}, "check_against_measurements": "This reaction counts as unchecked, as the check had too few cases like it. On 25 measured binding enthalpies of neutral ligands (mostly CO on transition metals, and amines and ethers on group 13), ωB97M-V is off by a mean of 13 kJ/mol (12%), and misses the marks that were set beforehand.", "check_of_the_search": "Of 139 random reactions that were searched again, with 2.5 times the effort and other random starts, 0 of 263 species and 2 of 32 saddles came out over 4 kJ/mol lower. The largest fall in a barrier was 41 kJ/mol (13%). The reaction enthalpies moved by a mean of 0.1 kJ/mol (0.04%). That leaves out 1 whose repeat hadn't ended.", "products_less_reactants": {"enthalpy_at_298_K_kJ_per_mol": {"ωB97M-V": 128.0, "PBE0-D3(BJ)": 126.6, "r²SCAN-D4": 123.7, "ωB97M(2)": 131.3, "CCSD(T)": 132.3}, "agreement": "The 5 values agree on its sign. They span 9 kJ/mol, or 7% of ωB97M-V's.", "its_parts_kJ_per_mol": {"ωB97M-V electronic energy": 135.9, "spin–orbit shift": 0.0, "PBE0-D3(BJ) zero-point energy": -7.5, "heating to 298 K": -0.4}, "PBE0-D3(BJ)_entropy_at_298_K_J_per_mol_K": 152, "ωB97M-V_Gibbs_energy_at_1_bar_kJ_per_mol": {"298 K": 83, "500 K": 50, "700 K": 17}, "D3(BJ)_dispersion's_part_of_PBE0's_value_kJ_per_mol": 13.5}, "the_broken_bond_in_PBE0-D3(BJ)": {"ligand": "NH2Me", "distances_Å": {"La–N": 2.582}, "bond_order": 0.42, "relaxed_force_constant_N_per_m": 75, "ligand's_intrinsic_charge_e": 0.22, "ligand's_Bader_charge_e": 0.1, "electronic_energy_to_part_the_unrelaxed_fragments_kJ_per_mol": 138, "their_relaxation_afterwards_kJ_per_mol": {"the rest": -2, "the ligand": -1}}, "ceilings_on_the_rate": {"method": "A rough ceiling, as no path was searched: the equilibrium constant, times the rate at which the two products would rejoin if every collision of hard spheres 5 Å across did so, and at most kT/h. A barrier to rejoining, a change of spin or the need to line up makes the real rate lower, perhaps by powers of ten. It's the forward rate alone, in the high-pressure limit, so a small molecule at a reactor's pressure can be far slower, and a surface far faster. The rates aren't checked against measurements, and an error of 10 kJ/mol changes one 8-fold at 300 °C. The methods share their entropies, whose error can be tenfold too, and isn't in the spread.", "200 °C": {"log10_of_the_rate_per_s": {"ωB97M-V": 3.9, "PBE0-D3(BJ)": 4.0, "r²SCAN-D4": 4.4, "ωB97M(2)": 3.5, "CCSD(T)": 3.4}, "spread_across_methods_in_powers_of_ten": 1.0, "in_ωB97M-V": {"set_by": "the products' parting", "ΔH_kJ_per_mol": 126, "log10_of_the_prefactor_of_exp(−ΔH/RT)_per_s": 17.8}}, "300 °C": {"log10_of_the_rate_per_s": {"ωB97M-V": 6.4, "PBE0-D3(BJ)": 6.5, "r²SCAN-D4": 6.8, "ωB97M(2)": 6.1, "CCSD(T)": 6.0}, "spread_across_methods_in_powers_of_ten": 0.8, "in_ωB97M-V": {"set_by": "the products' parting", "ΔH_kJ_per_mol": 124, "log10_of_the_prefactor_of_exp(−ΔH/RT)_per_s": 17.7}}, "400 °C": {"log10_of_the_rate_per_s": {"ωB97M-V": 8.1, "PBE0-D3(BJ)": 8.2, "r²SCAN-D4": 8.5, "ωB97M(2)": 7.9, "CCSD(T)": 7.8}, "spread_across_methods_in_powers_of_ten": 0.7, "in_ωB97M-V": {"set_by": "the products' parting", "ΔH_kJ_per_mol": 123, "log10_of_the_prefactor_of_exp(−ΔH/RT)_per_s": 17.7}}}, "species": [{"species": "LaCl3(NH2Me)", "name": "trichloro(methylamine)lanthanum", "formula": "CH5Cl3LaN", "spin": "singlet", "starts_relaxed": {"by the learned potential": 32, "by DFT, until clearly higher": 2}, "in_PBE0-D3(BJ)": {"bonds_to_the_centre": [{"ligand": "Cl", "count": 3, "distances_Å": {"La–Cl": 2.61}, "bond_order": 0.92, "relaxed_force_constant_N_per_m": 143, "ligand's_intrinsic_charge_e": -0.45}, {"ligand": "NH2Me", "count": 1, "distances_Å": {"La–N": 2.582}, "bond_order": 0.42, "relaxed_force_constant_N_per_m": 75, "ligand's_intrinsic_charge_e": 0.22}], "angles_degrees": {"Cl–La–Cl": [120], "Cl–La–N": [87, 88, 89]}, "centre's_charge_e": {"intrinsic": 1.13, "Bader": 2.1}, "dipole_moment_D": 3.09, "highest_filled_level_eV": -8.43, "orbital_gap_eV": 7.15, "zero_point_energy_kJ_per_mol": 182.8, "entropy_at_298_K_J_per_mol_K": 447, "strongest_harmonic_infrared_bands_[cm⁻¹,km/mol]": [[305, 205], [316, 57], [521, 32], [1002, 122], [1638, 35]], "atoms_Å": "La 0.000 0.000 0.000; Cl 1.860 -0.539 -1.750; Cl 0.475 1.644 1.972; Cl -2.264 -1.288 -0.083; C 2.310 -1.729 1.869; N 0.905 -1.919 1.472; H 2.923 -1.656 0.972; H 2.396 -0.794 2.422; H 2.682 -2.546 2.490; H 0.314 -1.999 2.294; H 0.797 -2.793 0.968"}}, {"species": "LaCl3", "name": "lanthanum trichloride", "formula": "Cl3La", "spin": "singlet", "starts_relaxed": {"by the learned potential": 16, "by DFT, until clearly higher": 3}, "in_PBE0-D3(BJ)": {"bonds_to_the_centre": [{"ligand": "Cl", "count": 3, "distances_Å": {"La–Cl": 2.573}, "bond_order": 1.01, "relaxed_force_constant_N_per_m": 160, "ligand's_intrinsic_charge_e": -0.4}], "angles_degrees": {"Cl–La–Cl": [119]}, "centre's_charge_e": {"intrinsic": 1.2, "Bader": 2.11}, "dipole_moment_D": 1.69, "highest_filled_level_eV": -8.9, "orbital_gap_eV": 6.33, "zero_point_energy_kJ_per_mol": 6.7, "entropy_at_298_K_J_per_mol_K": 358, "strongest_harmonic_infrared_bands_[cm⁻¹,km/mol]": [[311, 1], [326, 297]], "atoms_Å": "La 0.000 0.000 0.000; Cl 1.425 -1.490 -1.539; Cl 0.240 2.557 -0.159; Cl -1.061 -1.029 2.106"}}, {"species": "MeNH2", "name": "methylamine", "formula": "CH5N", "smiles": "CN", "spin": "singlet"}], "run_times": ["search over shapes, conformers and spins, with the learned potential OrbMol-v2, 3 runs (4 to 11 atoms): 12 to 67 s each on 4 vCPUs (AMD EPYC, Intel Xeon).", "PBE0-D3(BJ) relaxations and vibrations, in the DFT code (11 atoms): 372 s on 8 vCPUs (AMD EPYC).", "single points in four functionals, with PBE0's charges and bond orders, in the DFT code (11 atoms): 112 s on 8 vCPUs (AMD EPYC).", "PBE0-D3(BJ) relaxations and vibrations, in the DFT code, 2 runs (4 to 7 atoms): 18 to 248 s each on 4 vCPUs (AMD EPYC).", "single points in four functionals, with PBE0's charges and bond orders, in the DFT code, 2 runs (4 to 7 atoms): 11 to 87 s each on 4 vCPUs (AMD EPYC, Intel Xeon).", "PBE0 single points without and with spin–orbit coupling, in the DFT code, 3 runs (4 to 11 atoms): 3 to 15 s each on 4 vCPUs (AMD EPYC).", "CCSD(T) in a triple-zeta basis, and MP2 in a quadruple-zeta one, in the DFT code (11 atoms): 182 s on 16 vCPUs (AMD EPYC).", "CCSD(T) in a triple-zeta basis, and MP2 in a quadruple-zeta one, in the DFT code (4 atoms): 38 s on 8 vCPUs (AMD EPYC).", "CCSD(T) in a triple-zeta basis, and MP2 in a quadruple-zeta one, in the DFT code (7 atoms): 5 s on 4 vCPUs (AMD EPYC).", "PBE0-D3(BJ) single points of the two unrelaxed fragments, in the DFT code (4 atoms): 11 s on 4 vCPUs (AMD EPYC)."]}